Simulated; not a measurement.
{"formula": "MgCdSeS", "space_group": "R3m", "property": "relaxed structure and formation energy", "method": {"name": "r²SCAN+rVV10", "program": "dft", "known_error": "On compounds with a large volume per atom in our tests, it missed measured formation enthalpies by 0.06 eV per atom and volumes by 1.7% on average. Its competing phases and elements may have used one too. Put on one zero, their energies agreed within 0.13 meV per atom in nine of ten, but about one magnetic run in fifty ended in another state."}, "notes": ["A learned potential took the relaxation's first steps, and DFT finished it. No distortion of lower symmetry was looked for, except any that an order of spins or orbitals brings, so the crystal may be unstable against one.", "The hull is built from a list of measured and predicted phases of these elements, in the same method. Most of those were relaxed by a learned potential and then loosely by DFT, which in a few left the potential's cell as it was.", "Our list of phases has no other structure of this formula, so none was compared.", "The gap in r²SCAN+rVV10 is typically 20 to 30% too narrow, by our tests."], "structure": {"cell": {"a": 4.15, "c": 20.441}, "sites": [["Mg", "3a", 0, 0, 0], ["Cd", "3a", 0, 0, 0.4907], ["Se", "3a", 0, 0, 0.8745], ["S", "3a", 0, 0, 0.3667]], "relaxed_in": "r²SCAN+rVV10", "before_relaxation": {"source": "a calculated one from the Alexandria database", "space_group": "R3m", "cell": {"a": 4.202, "c": 20.668}, "sites": [["Mg", "3a", 0, 0, 0], ["Cd", "3a", 0, 0, 0.4904], ["Se", "3a", 0, 0, 0.8743], ["S", "3a", 0, 0, 0.3661]]}}, "values": {"formation_energy_eV_per_atom": -1.145, "energy_above_hull_meV_per_atom": 68, "cohesive_energy_eV_per_atom": 3.38, "band_gap_eV": 1.86, "gap_is_direct": true, "least_direct_gap_eV": 1.86, "density_g_per_cm3": 4.05, "volume_Å3_per_atom": 25.41, "magnetic_order": "none", "dimensions_of_bonding": 3, "is_polar": true, "nearest_neighbours_Å": {"Mg–S": 2.49, "Cd–S": 2.54, "Mg–Se": 2.57}, "neighbours": {"Mg": "3 S at 2.49 Å and 1 Se at 2.57 Å [MgS₃Se tetrahedron, angles 106 to 113°]", "Cd": "1 S at 2.54 Å and 3 Se at 2.61 Å [CdSSe₃ tetrahedron, angles 105 to 113°]", "Se": "1 Mg at 2.57 Å and 3 Cd at 2.61 Å", "S": "3 Mg at 2.49 Å and 1 Cd at 2.54 Å"}, "lowest_mixture_of_other_formulas": [{"formula": "CdSe", "space_group": "P6_3mc", "share_of_atoms": 0.5, "formation_energy_eV_per_atom": -0.726, "structure_is_from": "the Materials Project"}, {"formula": "MgS", "space_group": "Fm-3m", "share_of_atoms": 0.5, "formation_energy_eV_per_atom": -1.699, "structure_is_from": "the Materials Project"}], "energy_above_that_mixture_meV_per_atom": 68}, "notes_on_the_results": {"notes": ["Through its 1 Se and 3 S, Mg shares corners with 6 Mg (Mg–S–Mg 113°) and 6 Cd. Through its 3 Se and 1 S, Cd shares corners with 6 Mg and 6 Cd (Cd–Se–Cd 105°).", "The formation energy is relative to hcp Mg, hcp Cd, trigonal Se and orthorhombic S₈.", "No moments survive from a start with parallel spins.", "The band gap is direct, at Γ."]}, "run_times": {"relaxation_and_ground_state": ["The learned potential PET-MAD, first guess at the structure, which DFT may not use (4 atoms): 10 s on 4 vCPUs (AMD EPYC).", "r²SCAN+rVV10 single point, 2 runs (4 atoms): 7 s (108 k-points, spin-polarised) and 8 s (392 k-points) on 4 vCPUs (AMD EPYC).", "r²SCAN+rVV10 relaxation (4 atoms, 108 k-points, 5 steps): 9 s on 4 vCPUs (AMD EPYC).", "r²SCAN+rVV10 single point with band energies, 2 runs (4 atoms, 108 k-points): 4 s (bands at 3 k-points) and 10 s (bands at 68 k-points) on 4 vCPUs (AMD EPYC).", "Together these used 3.2 vCPU-minutes."]}}